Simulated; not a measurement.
{"formula": "Ag2MgF4", "space_group": "Cmmm", "property": "relaxed structure and formation energy", "method": {"name": "r²SCAN", "program": "dft", "known_error": "On oxides and halides in our tests, it missed measured formation enthalpies by 0.07 eV per atom and volumes by 1% on average. Its competing phases and elements may have used any of our builds. Put on one zero, their energies agreed within 0.13 meV per atom in nine of ten, but about one magnetic run in fifty ended in another state."}, "notes": ["A learned potential took the relaxation's first steps, and DFT finished it. No distortion of lower symmetry was looked for, except any that an order of spins or orbitals brings, so the crystal may be unstable against one.", "The hull is built from a list of measured and predicted phases of these elements, in the same method. Most of those were relaxed by a learned potential and then loosely by DFT, which in a few left the potential's cell as it was.", "In our tests the cohesive energies of 22 transition metals missed by 0.4 eV per atom on average, and a compound carries its elements' errors in proportion.", "A label such as F1 counts that element's sites, in the structure's order.", "The formation energy is relative to fcc Ag, hcp Mg and F₂ molecules.", "r²SCAN puts Cu's and Ag's filled d levels too high, so such a compound's gap is typically 1 to 2 eV too narrow, and can close."], "structure": {"cell": {"a": 7.576, "b": 9.608, "c": 3.04}, "sites": [["Ag", "4e", 0.25, 0.25, 0], ["Mg", "2c", 0.5, 0, 0.5], ["F", "4g", 0.3277, 0, 0], ["F", "4j", 0, 0.2948, 0.5]], "relaxed_in": "r²SCAN", "before_relaxation": {"source": "a calculated one, made by putting other elements into a structure from the Materials Project or the Crystallography Open Database and relaxing it with the learned potential PET-OMat", "space_group": "Cmmm", "cell": {"a": 7.702, "b": 9.732, "c": 3.112}, "sites": [["Ag", "4e", 0.25, 0.25, 0], ["Mg", "2c", 0.5, 0, 0.5], ["F", "4g", 0.3287, 0, 0], ["F", "4j", 0, 0.2942, 0.5]]}}, "values": {"formation_energy_eV_per_atom": -2.247, "energy_above_hull_meV_per_atom": 67, "cohesive_energy_eV_per_atom": 3.81, "band_gap_eV": 1.53, "gap_is_direct": false, "least_direct_gap_eV": 1.81, "density_g_per_cm3": 4.74, "volume_Å3_per_atom": 15.81, "magnetic_order": "none", "dimensions_of_bonding": 3, "is_polar": false, "nearest_neighbours_Å": {"Mg–F": 1.97, "Ag–F": 2.47}, "neighbours": {"Ag": "6 F at 2.47 Å and 2 Ag at 3.04 Å", "Mg": "6 F (2 at 1.97 and 4 at 2.00 Å) [MgF₆ octahedron, angles 81 to 99°]", "F1": "2 Mg at 2.00 Å (99° apart) and 2 Ag at 2.47 Å", "F2": "1 Mg at 1.97 Å and 4 Ag at 2.47 Å"}, "shortest_distances_of_other_pairs_Å": {"Mg–Mg": 3.04, "Ag–Mg": 3.42}, "lowest_mixture_of_other_formulas": [{"formula": "AgMgF3", "space_group": "R-3c", "share_of_atoms": 0.714, "formation_energy_eV_per_atom": -2.775, "structure_is_from": "the Materials Project"}, {"formula": "AgF", "space_group": "P6_3/mmc", "share_of_atoms": 0.286, "formation_energy_eV_per_atom": -1.159, "structure_is_from": "our own calculations"}], "energy_above_that_mixture_meV_per_atom": 67}, "notes_on_the_results": {"notes": ["Through its 6 F, Ag shares edges with 4 Ag and 4 Mg, and corners with 6 Ag (Ag–F–Ag 152 to 160°). Through its 6 F, Mg shares edges with 8 Ag and 2 Mg.", "Another structure of this formula, one from Alexandria in space group I4/mmm, lies 30 meV per atom below the crystal. That structure has a formation energy of −2.276 eV per atom and 13.2 Å³ per atom, and is listed with 7 atoms in its primitive cell. On its own mesh of k-points, that structure's gap is 1.9 eV in r²SCAN.", "The AgF in the mixture lies 20 meV per atom below a measured form, which is in space group Fm-3m (COD 9008598).", "No moments survive from a start with parallel spins.", "The band gap is indirect, from the zone-boundary point k = (0, 0, 0.5) to Γ. The least direct gap lies at Γ. Here k is in the reciprocal axes of the conventional cell."]}, "run_times": {"relaxation_and_ground_state": ["r²SCAN single point, 2 runs (7 atoms): 11 s (90 k-points, spin-polarised) and 11 s (350 k-points) on 4 vCPUs (AMD EPYC).", "r²SCAN relaxation (7 atoms, 90 k-points, 5 steps): 10 s on 4 vCPUs (AMD EPYC).", "r²SCAN single point with band energies, 2 runs (7 atoms, 72 k-points): 5 s (bands at 8 k-points) and 9 s (bands at 103 k-points) on 4 vCPUs (AMD EPYC).", "Together these used 3.1 vCPU-minutes."]}}